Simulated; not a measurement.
{"property": "migration barrier of a dopant or an impurity", "host": "La2O3", "host_structure": "hexagonal", "guest": "Pd", "defect": "interstitial Pd", "charge": 0, "unpaired_electrons": 0, "choice_of_charge": "A rough first look in r²SCAN tried the charges +2, +1 and 0. This one was taken as the lowest of those over part of the gap. It needn't be the stable one at a given Fermi level.", "definition": "The highest point of the lowest path that was found on which the guest can travel without end in at least one direction, counted from the defect's lowest form (a form is a relaxed local minimum), at a fixed charge and spin. As for diffusion in equilibrium, the path needn't pass through that form, though a guest that starts there has to get out of it first. The guest may take a host atom's site while that atom stays beside it (within 3.3 Å for the lowest form, unless the path has a lower one, and about 4.7 Å on the way, or 0.3 Å more in the larger cell). It leaves out the energy to form the defect, and any trapping at others.", "method": "Plane-wave PAW DFT in our DFT code, on the host's r²SCAN lattice, with the supercell fixed and all atoms free. Forms were relaxed from many starts and joined by climbing-image elastic bands, in r²SCAN at 420 eV, in 90 sites with one mean-value k-point. The search then went on from its low forms and hops in 240 sites with the Γ point. In all it took 103 relaxations and 57 bands in r²SCAN. r²SCAN's barrier is from single points on the deciding structures, at 520 eV with one mean-value k-point. HSE06's adds to each of those the change from r²SCAN to HSE06 in the 90-site cell, where both relaxed the forms and the bands. HSE06 had no search of its own. The barrier has no spin polarisation. Single points at 420 eV, with the searches' k-points, then tested the lowest form and the highest saddle against r²SCAN's triplet and, if that lay under 2.5 eV above, against a start with opposite spins. Warnings about magnetism can come from those. There is no zero-point, thermal, spin–orbit or added dispersion term.", "known_errors": "Against measured barriers of interstitials, r²SCAN missed 13 in covalent semiconductors, mostly silicon, by 0.11 eV on average (at worst 0.75 too low); 5 of H, Li and He in TiO₂, SnO₂ and In₂O₃ by 0.42 eV on average (at worst 1.15 too low); and 10 loosely measured ones, most in nitrides, by 0.43 eV on average (at worst 1.15 too low). HSE06 did about as well. None was of a halogen or in HfO₂, ZrO₂ or Al₂O₃, and a measured barrier can include trapping or be along a harder direction. The search can miss a lower form or path. A second one, with other random starts and twice the effort, moved 3 of 97 barriers by over 0.1 eV. VASP, on the same structures, came within 0.02 eV of 18 r²SCAN barriers of closed-shell defects in hosts with a gap, on average, and 0.11 at worst.", "migration_barrier_eV": {"r2SCAN": 0.16, "HSE06": 0.18}, "r2SCAN_barrier_is_for_travel": "within the (0 0 1) plane", "directions": {"about": "These are r²SCAN's as relaxed, and those by extent count from form A. Directions and planes are in the conventional cell, and stand for their equivalents, which together may span more dimensions than one path does. All but the lowest had a lighter search, and so are upper bounds.", "r2SCAN_barriers_by_extent_of_travel_eV": {"within the (0 0 1) plane": 0.16, "in all three dimensions": 0.93}}, "path": {"about": "Structures and energies here are r²SCAN's as relaxed, before the final single points, and energies count from form A. A letter stands for all of a form's copies by symmetry, and a hop may be taken either way. Up to five of the lowest forms are listed, with those on the path. Other atoms than those named may lie well off their sites.", "forms": {"A": {"r2SCAN_energy_eV": 0.0, "is": "Pd between the sites. Nearest to the guest are 2 O at 2.08 Å."}, "B": {"r2SCAN_energy_eV": 0.04, "is": "Pd between the sites. Nearest to the guest are 3 O at 2.37 to 2.38 Å, 3 O at 2.67 Å and 3 La at 2.75 Å."}, "C": {"r2SCAN_energy_eV": 0.09, "is": "Pd between the sites. Nearest to the guest are 2 O at 2.23 to 2.24 Å, 3 O at 2.59 to 2.75 Å and 1 La at 2.69 Å."}, "D": {"r2SCAN_energy_eV": 0.12, "is": "Pd between the sites. Nearest to the guest are 2 O at 1.96 to 2.11 Å."}}, "hops": [{"hop": 1, "between": ["B", "A"], "largest_moves": "Pd by 2.0 Å", "r2SCAN_energies_along_it_eV": [0.04, 0.12, 0.1, 0.14, 0.16, 0.05, 0.0], "is_the_highest": true}], "a_sequence_of_hops_that_repeats": [1, 1], "at_the_highest_saddle": "Nearest to the guest are 2 O at 2.30 Å, 2 O at 2.51 Å and 2 La at 2.68 Å."}, "r2SCAN_as_relaxed_by_sites_in_the_supercell_eV": {"90": 0.15, "240": 0.16, "90, for the larger cell's form and saddle": 0.13}, "structures": {"about": "The cells are the host's r²SCAN ones. The atoms are those within 4.5 Å of the guest, in Å from it, as r²SCAN relaxed them. The saddle needn't lie beside the lowest form.", "space_group": "P-3m1 (164)", "conventional_cell_ang": [[3.936, 0.0, 0.0], [-1.968, 3.408, 0.0], [0.0, 0.0, 6.124]], "supercell_ang": [[15.743, 0.0, 0.0], [-7.872, 13.634, 0.0], [0.0, 0.0, 18.372]], "lowest_form": ["Pd 0.00 0.00 0.00", "O -0.93 0.52 1.78", "O 0.92 -0.54 -1.78", "La 1.23 -0.72 2.19", "La -1.24 0.70 -2.19", "O 2.92 0.43 0.94", "O -1.09 2.75 -0.94", "O 1.08 -2.77 0.94", "O -2.93 -0.45 -0.94", "La -1.01 2.86 1.53", "La 2.99 0.56 -1.53", "La -2.99 -0.58 1.53", "La 1.00 -2.88 -1.53", "O 1.29 1.82 3.21", "O 0.93 2.02 -3.21", "O -0.94 -2.04 3.21", "O -1.29 -1.84 -3.21", "O 0.95 3.94 0.88", "O 2.94 2.79 -0.88", "O -2.95 -2.81 0.88", "O -0.96 -3.96 -0.88", "La 2.93 2.78 1.56", "La 0.94 3.92 -1.57", "La -0.95 -3.94 1.56", "La -2.94 -2.80 -1.57"], "highest_saddle": ["Pd 0.00 0.00 0.00", "O 1.46 0.32 -1.74", "O -0.45 1.43 1.74", "O 1.54 -1.79 0.85", "O -2.32 0.44 -0.85", "La -0.55 1.64 -2.05", "La 1.69 0.35 2.06", "La 1.54 -2.03 -1.64", "La -2.53 0.32 1.64", "O -0.44 -3.09 -0.92", "O -2.45 -1.93 0.92", "La -2.40 -1.88 -1.54", "La -0.43 -3.02 1.54", "O -0.73 -0.95 -3.24", "O -0.45 -1.11 3.24", "O 3.39 1.39 0.86", "O -0.49 3.63 -0.86", "La 3.49 1.48 -1.57", "La -0.46 3.76 1.57"]}, "warnings_in_any_run_including_those_set_aside": {"cutoff_below_recommended": "The cutoff of 420 eV is below the recommended 500 eV.", "neb_end_point": "The first end point is at least 0.003 eV higher than another geometry on the same side of the energy maximum, so the barrier from this end point is underestimated.", "lost_moment": "An atom or the cell lost its initial magnetic moment."}, "run_times": ["a first look at one charge, with several r²SCAN relaxations side by side, in our DFT code (91 atoms): 590 s on 16 vCPUs (AMD EPYC).", "a stretch of the search, which is many r²SCAN relaxations and elastic bands, in our DFT code, 3 runs (91 to 241 atoms): 2,993 to 7,087 s each on 16 vCPUs (AMD EPYC).", "r²SCAN single point, in our DFT code, 2 runs (91 atoms): 34 to 50 s each on 16 vCPUs (AMD EPYC).", "r²SCAN single point, at the higher cutoff and on the finer mesh, in our DFT code, 4 runs (241 atoms): 153 to 216 s each on 16 vCPUs (AMD EPYC).", "relaxations in r²SCAN and then in HSE06, in our DFT code, 3 runs (91 atoms): 119 to 139 s each on 16 vCPUs (AMD EPYC).", "elastic bands in r²SCAN and then in HSE06, with their ends' relaxations, in our DFT code (91 atoms): 963 s on 16 vCPUs (AMD EPYC).", "HSE06 single point, in our DFT code (91 atoms): 108 s on 16 vCPUs (AMD EPYC).", "r²SCAN single points that test a closed shell against spin-polarised states, in our DFT code, 2 runs (91 to 241 atoms): 91 to 335 s each on 16 vCPUs (AMD EPYC).", "r²SCAN and HSE06 single points that test a closed shell against spin-polarised states, in our DFT code (91 atoms): 358 s on 16 vCPUs (AMD EPYC)."]}